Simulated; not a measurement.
{"formula": "Ho2CoIn8", "space_group": "P4/mmm", "property": "a calculation that gave no result", "of": {"calculation": "the Raman spectrum"}, "method": {"name": "the Raman spectrum, for the crystal as relaxed in r²SCAN", "program": "our DFT code"}, "notes": ["The remaining notes are on the crystal's structure and ground state.", "Ho is calculated as trivalent, with its 4f electrons held in the core, so their moment and levels are left out. Its PAW file is pslibrary's, regenerated with an added f projector that was set by agreement with VASP."], "caution": "The crystal's structure or ground state is in some doubt; see the notes after the results.", "structure": {"cell": {"a": 4.549, "c": 12.038}, "sites": [["Ho", "2g", 0, 0, 0.307], ["Co", "1a", 0, 0, 0], ["In", "2e", 0, 0.5, 0.5], ["In", "2h", 0.5, 0.5, 0.3065], ["In", "4i", 0, 0.5, 0.1192]], "relaxed_in": "r²SCAN", "starting_structure": "a calculated one from the Materials Project"}, "ground_state": {"method": "r²SCAN", "program": "our DFT code", "energy_above_hull_meV_per_atom": 0, "magnetic_order_without_4f_moments": "antiferromagnetic", "kind_of_order_is_decided_in_this_method": false}, "notes_on_the_results": {"notes": ["The electrons settled in another magnetic state.", "The remaining notes are on the crystal's structure and ground state.", "The magnetic order is undecided, since the lowest states are too close to rank with confidence. Only some starts reach its moments, and DFT often gives such a metal moments that the real one lacks, so this one's may not be real. In the real crystal, ordered 4f spins can induce such weak moments, and set their order."]}, "run_times": {"this_calculation": ["Our DFT code, r²SCAN finite-difference Γ-point phonons with their ground state (22 atoms, 168 k-points, spin-polarised): 51 min on 16 vCPUs (Intel Xeon)."]}}